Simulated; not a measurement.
{"formula": "YZn13", "space_group": "Fm-3c", "property": "relaxed structure and formation energy", "method": {"name": "r²SCAN", "program": "dft", "known_error": "On alloys and other crystals with few anions or none in our tests, it missed measured formation enthalpies by 0.05 eV per atom and volumes by 1.5% on average. Its competing phases and elements may have used any of our builds. Put on one zero, their energies agreed within 0.13 meV per atom in nine of ten, but about one magnetic run in fifty ended in another state."}, "notes": ["A learned potential took the relaxation's first steps, and DFT finished it. No distortion of lower symmetry was looked for, except any that an order of spins or orbitals brings, so the crystal may be unstable against one.", "The hull is built from a list of measured and predicted phases of these elements, in the same method. Most of those were relaxed by a learned potential and then loosely by DFT, which in a few left the potential's cell as it was.", "In our tests the cohesive energies of 22 transition metals missed by 0.4 eV per atom on average, and a compound carries its elements' errors in proportion.", "The states at the Fermi level are averaged over about 0.1 eV.", "A label such as Zn1 counts that element's sites, in the structure's order.", "The formation energy is relative to hcp Y (ferromagnetic in r²SCAN, unlike the real metal; the moments lower that metal by about 40 meV per Y atom) and hcp Zn.", "Our list of phases has no other structure of this formula, so none was compared."], "values": {"formation_energy_eV_per_atom": -0.187, "energy_above_hull_meV_per_atom": 11, "cohesive_energy_eV_per_atom": 1.85, "band_gap_eV": 0.0, "states_at_fermi_level_per_eV_per_atom": 0.25, "unenhanced_sommerfeld_coefficient_mJ_per_K2_per_mol_of_atoms": 0.59, "density_g_per_cm3": 7.29, "volume_Å3_per_atom": 15.26, "magnetic_order": "none", "dimensions_of_bonding": 3, "is_polar": false, "nearest_neighbours_Å": {"Zn–Zn": 2.49, "Y–Zn": 3.47}, "neighbours": {"Y": "24 Zn at 3.47 Å", "Zn1": "12 Zn at 2.58 Å [icosahedron]", "Zn2": "10 Zn at 2.49 to 2.89 Å and 2 Y at 3.47 Å"}, "lowest_mixture_of_other_formulas": [{"formula": "YZn12", "space_group": "I4/mmm", "share_of_atoms": 0.929, "formation_energy_eV_per_atom": -0.214, "structure_is_from": "the Materials Project"}, {"formula": "Zn", "share_of_atoms": 0.071}], "energy_above_that_mixture_meV_per_atom": 11}, "structure": {"cell": {"a": 11.957}, "sites": [["Y", "8a", 0.25, 0.25, 0.25], ["Zn", "8b", 0, 0, 0], ["Zn", "96i", 0, 0.1207, 0.1792]], "relaxed_in": "r²SCAN", "before_relaxation": {"source": "a calculated one from the Alexandria database", "space_group": "Fm-3c", "cell": {"a": 12.139}, "sites": [["Y", "8a", 0.25, 0.25, 0.25], ["Zn", "8b", 0, 0, 0], ["Zn", "96i", 0, 0.1214, 0.18]]}}, "notes_on_the_results": {"notes": ["The relaxed crystal is itself among the listed phases, one built by analogy with a form of LaZn₁₃.", "No lower state came from starting with parallel or opposed spins."]}, "run_times": {"relaxation_and_ground_state": ["The learned potential PET-MAD, first guess at the structure, which DFT may not use (28 atoms): 12 s on 4 vCPUs (AMD EPYC).", "r²SCAN single point, 3 runs (28 atoms): from 12 s (5×5×5 k-mesh, light settings) to 41 s (3×3×3 k-mesh, spin-polarised) on 4 vCPUs (Intel Xeon), summing to 79 s.", "r²SCAN single point, 6 runs: from 9 s (28 atoms, 6×6×6 k-mesh) to 25 s (28 atoms, 5×5×5 k-mesh, spin-polarised, light settings) on 16 vCPUs, summing to 97 s.", "r²SCAN relaxation (28 atoms, 5×5×5 k-mesh, 4 steps): 22 s on 16 vCPUs (Intel Xeon).", "r²SCAN single point with band energies (28 atoms, 5×5×5 k-mesh, bands at 29 k-points): 17 s on 16 vCPUs (Intel Xeon).", "Together these used 42 vCPU-minutes."]}}